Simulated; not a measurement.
{"formula": "LiFeMo2O8", "space_group": "P-1", "property": "orbital make-up of the electronic states", "method": {"name": "r²SCAN+U (U = 2.5 eV on Fe and 2.7 eV on Mo), with Löwdin's projections of the states", "program": "our DFT code", "known_error": "In our tests on eleven compounds of Cr to Ni, VASP's U, which acts on other orbitals than our DFT code's, gave the d states 1 to 9 points more of the valence edge, in one made the lowest empty state another band's, and moved the d states' centre up by up to 0.4 eV and the anion's p down by up to 0.6 in the five where those were compared, while another choice of orbitals often changes a share by 10 to 60% of itself."}, "notes": ["Our DFT code projects the states on free atoms' orbitals, made orthogonal by Löwdin's method, and our own script averages over energy, so counts and shares are approximate.", "A shell's centre is the mean energy of the middle 80% of its filled states, over all its element's atoms, and its marks are the means around their 10% and 90% points. Its count includes its share of the bonds, so a formally empty shell has one too.", "What a shell has below the lowest energy that is counted, as in the 2s bands of N, O and F, is left out, so its count can be short.", "Energies are from the valence-band top, and states are counted down to −12 eV. A shell may have gaps between its marks, so its centre is a mean and needn't be a level. Weight in a distant band can pull a mark far out, and the centre too.", "The U lowers the filled states of the shell that it acts on and raises the empty ones, so these figures depend on its size.", "The shares of the highest filled and the lowest empty state are means over any states that are degenerate with them. Those within 0.3 eV can differ, since a flatter band nearby can outweigh that state.", "The rest of the states lies in shells that aren't named, such as most elements' outer s, or in no orbital, as between the atoms. Most metals' empty p shells aren't projected on, so their neighbours' counts and shares take in part of that weight.", "The remaining notes are on the crystal's structure and ground state.", "In our tests on oxides, the gap in r²SCAN with a U missed measured ones by 0.5 eV on average, and was about as often too wide as too narrow.", "r²SCAN+U can choose the wrong magnetic order, or give one to a crystal that really has none."], "structure": {"cell": {"a": 6.767, "b": 7.135, "c": 7.37, "alpha": 91.01, "beta": 110.18, "gamma": 105.06}, "sites": [["Li", "2i", 0.2259, 0.0505, 0.2522], ["Fe", "2i", 0.4021, 0.6015, 0.8172], ["Mo", "2i", 0.1774, 0.5349, 0.2828], ["Mo", "2i", 0.3329, 0.0772, 0.7852], ["O", "2i", 0.0938, 0.9854, 0.8278], ["O", "2i", 0.1113, 0.5492, 0.8479], ["O", "2i", 0.235, 0.542, 0.5361], ["O", "2i", 0.2562, 0.0778, 0.5383], ["O", "2i", 0.2814, 0.7729, 0.2401], ["O", "2i", 0.3121, 0.3689, 0.2288], ["O", "2i", 0.4247, 0.3397, 0.8886], ["O", "2i", 0.4827, 0.8885, 0.8448]], "relaxed_in": "r²SCAN+U (U = 2.5 eV on Fe and 2.7 eV on Mo)", "starting_structure": "a measured one from the Crystallography Open Database"}, "values": {"filled_shells": {"Fe 3d": {"electrons_per_atom": 5.6, "centre_eV": -5.53, "lower_mark_eV": -6.7, "upper_mark_eV": -1.6}, "Mo 4d": {"electrons_per_atom": 3.4, "centre_eV": -3.78, "lower_mark_eV": -5.1, "upper_mark_eV": -2.4}, "O 2p": {"electrons_per_atom": 4.8, "centre_eV": -2.26, "lower_mark_eV": -4.7, "upper_mark_eV": -0.5}}, "shares_within_0.3_eV_of_the_valence_band_top_percent": {"O 2p": 87, "Fe 3d": 8, "Mo 4d": 1, "the rest": 3}, "shares_within_0.3_eV_of_the_conduction_band_bottom_percent": {"Fe 3d": 81, "O 2p": 9, "Mo 4d": 8, "the rest": 2}, "shares_of_the_highest_filled_state_percent": {"O 2p": 83, "Fe 3d": 13, "Mo 4d": 1, "the rest": 3}, "shares_of_the_lowest_empty_state_percent": {"Fe 3d": 80, "Mo 4d": 11, "O 2p": 7, "the rest": 2}}, "ground_state": {"method": "r²SCAN+U", "program": "our DFT code", "energy_above_hull_meV_per_atom": 0, "magnetic_order": "antiferromagnetic"}, "run_times": {"this_property": ["Our DFT code, r²SCAN+U single point with density of states (48 atoms, 48 k-points, 288-point k-mesh for the density of states, spin-polarised): 8.9 min on 16 vCPUs (AMD EPYC)."]}}